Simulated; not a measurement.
{"formula": "KAgBaCl4", "space_group": "P2_1/m", "property": "electric field gradients and quadrupole couplings", "method": {"name": "r²SCAN+rVV10", "program": "dft", "known_error": "In our tests on 74 crystals, 83 quadrupole couplings of various elements lay typically 10% from the measured ones, and within 25% four times in five, though small ones can be far off."}, "notes": ["The gradients are for atoms at rest. Vzz is the tensor's principal value of largest size. A coupling is the size of eQVzz/h, for the isotope's tabulated quadrupole moment Q (Stone, IAEA, INDC(NDS)-0833, 2021). A site's number counts its element's sites in the structure's order.", "The remaining notes are on the crystal's structure and ground state.", "r²SCAN+rVV10 puts Cu's and Ag's filled d levels too high, so such a compound's gap is typically 1 to 2 eV too narrow, and can close."], "structure": {"cell": {"a": 7.23, "b": 6.813, "c": 8.618, "beta": 108.64}, "sites": [["K", "2e", 0.2396, 0.25, 0.0587], ["Ag", "2e", 0.7528, 0.25, 0.7054], ["Ba", "2e", 0.2385, 0.25, 0.5619], ["Cl", "2e", 0.5598, 0.25, 0.8939], ["Cl", "2e", 0.5632, 0.25, 0.3973], ["Cl", "4f", 0.0195, 0.5109, 0.7414]], "relaxed_in": "r²SCAN+rVV10", "starting_structure": "a calculated one from the Alexandria database"}, "values": {"sites": {"K": {"Vzz_1e21_V_per_m2": 0.84, "asymmetry": 0.38, "isotope": "39K", "quadrupole_coupling_size_MHz": 1.23, "highest_NQR_line_MHz": 0.627}, "Ag": {"Vzz_1e21_V_per_m2": -5.96, "asymmetry": 0.35}, "Ba": {"Vzz_1e21_V_per_m2": 7.64, "asymmetry": 0.8, "isotope": "137Ba", "quadrupole_coupling_size_MHz": 43.6, "highest_NQR_line_MHz": 24.0}, "Cl1": {"Vzz_1e21_V_per_m2": 8.77, "asymmetry": 0.08, "Vzz_axis": "towards a neighbouring Ag", "isotope": "35Cl", "quadrupole_coupling_size_MHz": 17.3, "highest_NQR_line_MHz": 8.67}, "Cl2": {"Vzz_1e21_V_per_m2": 5.02, "asymmetry": 0.37, "Vzz_axis": "towards a neighbouring Ag", "isotope": "35Cl", "quadrupole_coupling_size_MHz": 9.92, "highest_NQR_line_MHz": 5.07}, "Cl3": {"Vzz_1e21_V_per_m2": 3.45, "asymmetry": 0.66, "Vzz_axis": "at 26° to its shortest bond (to Ag)", "isotope": "35Cl", "quadrupole_coupling_size_MHz": 6.82, "highest_NQR_line_MHz": 3.65}}}, "ground_state": {"method": "r²SCAN+rVV10", "program": "dft", "energy_above_hull_meV_per_atom": 77, "magnetic_order": "none"}, "notes_on_the_results": {"notes": ["By Löwdin's projections, Cl1's p orbital along the axis of Vzz holds 1.80 electrons, and the two across it 1.91 each on average; Cl2's p orbital along the axis of Vzz holds 1.83 electrons, and the two across it 1.87 each on average; Cl3's p orbital along the axis of Vzz holds 1.84 electrons, and the two across it 1.87 each on average. These counts move charge from anions to cations, so they compare only between sites with like neighbours, and to about 0.03 electron. In our tests an imbalance of under 0.2 electron followed the gradient poorly."]}, "run_times": {"this_property": ["r²SCAN+rVV10 single point with electric field gradients (14 atoms, 96 k-points): 12 s on 16 vCPUs (Intel Xeon).", "r²SCAN+rVV10 single point (14 atoms, 96 k-points): 18 s on 16 vCPUs (Intel Xeon).", "Together these used 8.0 vCPU-minutes."]}}